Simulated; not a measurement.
{"formula": "Zr2Fe3Ge", "space_group": "P6_3/mmc", "property": "surface energy and work function", "of": {"face": "(1 0 -1 2)", "termination": "Zr, with 2 Fe at 0.40 Å, Zr at 0.78 Å and Fe at 0.92 Å beneath it as cut"}, "method": {"name": "r²SCAN on a slab", "program": "dft", "known_error": "In our r²SCAN tests on four faces of Fe and Ni, work functions were 0.25 to 1.0 eV too low, and Fe's mean surface energy matched measurement; other magnets' are untested."}, "notes": ["The slab was started in the crystal's magnetic order, and no other was tried at the face.", "The surface stress is rough: in our test on one face of a metal, it went from 0.8 to 1.9 N/m with the mesh and the thickness.", "The moments are sizes, for each element's outermost atoms, however deep those lie. Each is within a sphere whose radius is about 0.4 of its atom's shortest bond, so a change in that bond at the face changes the value by that alone.", "The cut breaks 29.8 Zr–Fe (2.94 to 2.97 Å), 9.9 Fe–Ge (2.56 Å), 9.9 Zr–Zr (3.08 to 3.09 Å), 6.6 Fe–Fe (2.58 Å) and 6.6 Zr–Ge (2.95 Å) bonds per nm², for the two new faces together.", "The slab is bare and stoichiometric. A learned potential (PET-OMat) chose its cut and starting positions, from which r²SCAN relaxed it. A reconstruction may have been missed, and no other thickness was tried.", "The remaining notes are on the crystal's structure and ground state.", "r²SCAN puts the magnetic metals Cr, Fe and Co too low in energy beside many of their compounds, so one that has been made can seem unstable, most of all where that element is among its competing phases.", "r²SCAN can give a metal moments that are too large, or that the real one lacks, and can choose the wrong order."], "structure": {"cell": {"a": 5.016, "c": 8.312}, "sites": [["Zr", "4f", "1/3", "2/3", 0.0646], ["Fe", "6h", 0.8286, 0.6572, 0.25], ["Ge", "2a", 0, 0, 0]], "relaxed_in": "r²SCAN", "starting_structure": "a calculated one from the Materials Project", "slab": {"atoms": 48, "thickness_A": 12.0, "surface_cell": {"a": 5.02, "b": 12.02, "gamma": 90.0}}}, "values": {"surface_energy_J_per_m2": 2.22, "work_function_eV": 3.41, "tensile_surface_stress_averaged_over_directions_N_per_m": 1.2, "outer_atoms_move_out_from_slab_middle_A": {"Zr": -0.26}, "moment_within_spheres_of_topmost_atoms_μB": {"Zr": 0.56, "Fe": 2.75}, "their_moment_within_spheres_in_the_crystal_μB": {"Zr": 0.65, "Fe": 2.34}}, "ground_state": {"method": "r²SCAN", "program": "dft", "energy_above_hull_meV_per_atom": 40, "magnetic_order": "ferrimagnetic"}, "run_times": {"this_property": ["The learned potential PET-OMat, first guess at the structure, which DFT may not use (12 atoms): 11 s on 4 vCPUs (AMD EPYC).", "The learned potential PET-OMat, screening and relaxations of candidate slabs, 3 runs (at most 96 atoms): from 55 s (1 face) to 4.0 min (12 faces) on 16 vCPUs (AMD EPYC), summing to 6.9 min.", "r²SCAN relaxation in a fixed cell, 5 runs (spin-polarised, cell with vacuum, 5 steps): from 56 s (24 atoms, 64 k-points) to 3.0 min (48 atoms, 40 k-points) on 16 vCPUs (AMD EPYC), summing to 11 min.", "r²SCAN single point, 9 runs (spin-polarised): from 17 s (12 atoms, 968 k-points) to 2.6 min (48 atoms, 55 k-points, cell with vacuum) on 16 vCPUs (AMD EPYC), summing to 13 min.", "Together these used 8.3 vCPU-hours.", "These runs were for 5 cuts of its faces together."]}}